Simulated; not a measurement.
{"formula": "TiO2", "space_group": "C2/m", "property": "orbital make-up of the electronic states", "method": {"name": "r²SCAN, with Löwdin's projections of the states", "program": "our DFT code", "known_error": "In our tests on 61 crystals, our DFT code and VASP agreed within 0.05 eV on a centre and 1 point on a share nine times in ten, but another choice of orbitals often changes a share by 10 to 60% of itself, and typically moves a centre by 0.1 eV, or by 0.3 for an early metal's d and 0.7 for a metal's p."}, "notes": ["Our DFT code projects the states on free atoms' orbitals, made orthogonal by Löwdin's method, and our own script averages over energy, so counts and shares are approximate.", "A shell's centre is the mean energy of the middle 80% of its filled states, over all its element's atoms, and its marks are the means around their 10% and 90% points. Its count includes its share of the bonds, so a formally empty shell has one too.", "What a shell has below the lowest energy that is counted, as in the 2s bands of N, O and F, is left out, so its count can be short.", "Energies are from the valence-band top, and states are counted down to −12 eV. A shell may have gaps between its marks, so its centre is a mean and needn't be a level. Weight in a distant band can pull a mark far out, and the centre too.", "The shares of the highest filled and the lowest empty state are means over any states that are degenerate with them. Those within 0.3 eV can differ, since a flatter band nearby can outweigh that state.", "The rest of the states lies in shells that aren't named, such as most elements' outer s, or in no orbital, as between the atoms. Most metals' empty p shells aren't projected on, so their neighbours' counts and shares take in part of that weight.", "The remaining notes are on the crystal's structure and ground state.", "A crystal with this formula and space group has been made, but this one began from another, predicted structure, and needn't have the same arrangement of atoms.", "The gap in r²SCAN is typically 20 to 30% too narrow, by our tests."], "structure": {"cell": {"a": 14.162, "b": 2.963, "c": 4.703, "beta": 91.51}, "sites": [["Ti", "2a", 0, 0, 0], ["Ti", "4i", 0.3418, 0, 0.484], ["O", "4i", 0.0981, 0, 0.3046], ["O", "4i", 0.2246, 0, 0.7008], ["O", "4i", 0.4367, 0, 0.1878]], "relaxed_in": "r²SCAN", "starting_structure": "a calculated one from the Materials Project"}, "values": {"filled_shells": {"Ti 3d": {"electrons_per_atom": 1.9, "centre_eV": -3.42, "lower_mark_eV": -4.7, "upper_mark_eV": -1.4}, "O 2p": {"electrons_per_atom": 4.9, "centre_eV": -2.55, "lower_mark_eV": -4.5, "upper_mark_eV": -0.8}}, "shares_within_0.3_eV_of_the_valence_band_top_percent": {"O 2p": 96, "Ti 3d": 3, "the rest": 1}, "shares_within_0.3_eV_of_the_conduction_band_bottom_percent": {"Ti 3d": 92, "O 2p": 6, "the rest": 2}, "shares_of_the_highest_filled_state_percent": {"O 2p": 98, "Ti 3d": 2, "the rest": 1}, "shares_of_the_lowest_empty_state_percent": {"Ti 3d": 96, "O 2p": 3, "the rest": 1}}, "ground_state": {"method": "r²SCAN", "program": "our DFT code", "energy_above_hull_meV_per_atom": 48, "magnetic_order": "none"}, "notes_on_the_results": {"notes": ["The remaining notes are on the crystal's structure and ground state.", "The crystal lies 48 meV per atom above another structure of this formula, a measured one (COD 7206075) in space group I4_1/amd.", "Another structure of this formula, a measured one (COD 9001681) in space group P4_2/mnm, lies 34 meV per atom below the crystal."]}, "run_times": {"this_property": ["Our DFT code, r²SCAN single point with density of states (9 atoms, 486 k-points, 4,332-point k-mesh for the density of states): 26 s on 16 vCPUs (AMD EPYC)."]}}